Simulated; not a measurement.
{"formula": "Cr3MnB4", "space_group": "Pmm2", "property": "magnetic moments under pressure", "method": {"name": "r²SCAN, from cells of slightly less and more volume with the shape and atoms relaxed, at 0 K", "program": "dft", "known_error": "In our tests of r²SCAN on three strongly magnetic metals, the net moment's fall with pressure was within 12% of the measured one in two of them, but three times too small in YFe₂, and in 29 crystals whose d ln m/d ln V was 1 or more, another meta-GGA found no magnetic order in half, and typically differed by a factor of two in the rest."}, "notes": ["The remaining notes are on the crystal's structure and ground state.", "r²SCAN puts the magnetic metals Cr, Fe and Co too low in energy beside many of their compounds, so one that has been made can seem unstable, most of all where that element is among its competing phases.", "r²SCAN can give a metal moments that are too large, or that the real one lacks, and can choose the wrong order."], "structure": {"cell": {"a": 2.909, "b": 2.937, "c": 7.784}, "sites": [["Cr", "1a", 0, 0, 0], ["Cr", "1b", 0, 0.5, 0.4994], ["Cr", "1c", 0.5, 0, 0.2894], ["Mn", "1d", 0.5, 0.5, 0.7873], ["B", "1a", 0, 0, 0.7105], ["B", "1b", 0, 0.5, 0.208], ["B", "1c", 0.5, 0, 0.5784], ["B", "1d", 0.5, 0.5, 0.0772]], "relaxed_in": "r²SCAN", "starting_structure": "a guess, made by putting other elements into another crystal's structure, and relaxing or resizing it with learned potentials"}, "values": {"log_moment_slope_with_log_volume": 3.85, "hydrostatic_bulk_modulus_GPa": 269}, "ground_state": {"method": "r²SCAN", "program": "dft", "energy_above_hull_meV_per_atom": 14, "magnetic_order": "antiferromagnetic"}, "notes_on_the_results": {"notes": ["With 2% less and more volume (steps of 0.02 in ln V), and the shape and atoms relaxed, in the same magnetic order, the pressure changes by +5.65 and −5.11 GPa, which is a bulk modulus of 269 GPa. Each 1% of volume changes a by 0.32%, b by 0.37% and c by 0.31%.", "The integral of the spin density's size, which is 0.54 μB per atom, changes by −7.44% when squeezed and by +7.97% when stretched, so d ln m/d ln V is 3.85."]}, "run_times": {"this_property": ["r²SCAN relaxation in a fixed cell, 7 runs (16 atoms, 630 k-points, spin-polarised): from 74 s (3 steps) to 2.5 min (2 steps) on 16 vCPUs, summing to 12 min."]}}